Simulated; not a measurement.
{"formula": "NiPdSi2", "space_group": "P2_1/m", "property": "core-level binding energy in X-ray photoemission", "of": {"line": "Ni 2p3/2"}, "method": {"name": "HSE06 without the valence electrons' spin–orbit coupling, with a core electron lifted to the Fermi level on one atom in a supercell of 32 atoms, and the valence electrons relaxed (ΔSCF)", "program": "dft", "known_error": "In our tests without moments, this calculation in HSE06 put 15 measured lines of elements past Ti too low by 0.4 to 2.8 eV, so only differences between one element's crystals should be set against measurements."}, "notes": ["The energies are the calculation's own, with no measured line to set their scale. In the supercell, the DFT code's search for a lower state of the electrons was off. Satellites, vibrations and surfaces are left out."], "caution": "The crystal's structure or ground state is in some doubt; see the notes after the results.", "structure": {"cell": {"a": 5.359, "b": 3.41, "c": 5.86, "beta": 90.45}, "sites": [["Ni", "2e", 0.0071, 0.25, 0.3098], ["Pd", "2e", 0.5031, 0.25, 0.1958], ["Si", "2e", 0.1587, 0.25, 0.9208], ["Si", "2e", 0.704, 0.25, 0.578]], "relaxed_in": "r²SCAN", "starting_structure": "an ordered model of a disordered alloy, made by putting other elements into a structure from the Materials Project or the Crystallography Open Database and relaxing it with the learned potential PET-OMat"}, "values": {"binding_energy_from_the_fermi_level_eV": 851.4, "counted_from": "the Fermi level"}, "ground_state": {"method": "r²SCAN", "program": "dft", "energy_above_hull_meV_per_atom": 38, "magnetic_order": "none"}, "notes_on_the_results": {"notes": ["The same calculation in plain r²SCAN gives 856.75 eV. Part of that difference is the core's own, and alike in all of the element's crystals.", "The remaining notes are on the crystal's structure and ground state.", "Another structure of this formula, one from the Materials Project in space group Pmc2_1, lies 9 meV per atom below the crystal."]}, "run_times": {"this_property": ["HSE06 single point (8 atoms, 240 k-points): 2.2 min on 16 vCPUs (AMD EPYC).", "HSE06 ΔSCF core-level binding energy from a ground state and a spin-polarised core-hole run (32 atoms, 60 k-points): 40 min on 32 vCPUs (AMD EPYC).", "r²SCAN single point (8 atoms, 240 k-points): 12 s on 4 vCPUs (AMD EPYC).", "r²SCAN ΔSCF core-level binding energy from a ground state and a spin-polarised core-hole run (32 atoms, 60 k-points): 2.3 min on 16 vCPUs (AMD EPYC).", "Together these used 23 vCPU-hours."]}}